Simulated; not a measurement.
{"formula": "Zr2CuAl2", "space_group": "C2/m", "property": "optical response and colour of a metal", "method": {"name": "r²SCAN", "program": "dft", "known_error": "In our tests on 21 metals, its reflectance near 633 nm missed the measured one by 4 percentage points in the median, but by 19 to 28 in copper, TiN and AuAl₂, and in an earlier test by 38 in VN."}, "notes": ["The spectrum is that of independent particles, without local fields or spin–orbit coupling. The free electrons' damping isn't calculated, but taken as 0.1 eV. The transitions between bands are smeared by 0.1 eV, and their lifetimes, which would smooth peaks and dips, are left out.", "A reflectance is a flat surface's at normal incidence, and the colour is that of its mirror reflection in daylight. They and ε are means over polarisations. The film is free-standing and has that mean ε, and the sunlight is AM1.5G. The sphere is far smaller than the wavelength, and a value for a range is a mean over photon energy.", "r²SCAN puts the filled d bands of Cu too high, so any transitions from them begin too low, in a true metal by some tenths of an eV.", "The lowest plasmon is taken as the first energy at which ε₁ rises through zero with an ε₂ under 2, or under 5 if that zero is sharp. The strongest peak of energy loss can lie far higher. Over 8 eV ε₁ often grazes zero, so the plasmon can be many eV wide, and another zero could have counted. Its energy hasn't been tested against measurement."], "values": {"unscreened_plasma_energy_of_free_electrons_eV": 3.05, "least_unscreened_plasma_energy_over_polarisations_eV": 2.83, "polarisation_of_plasmon_and_onset": "in the direction in which the crystal conducts best", "lowest_plasmon_eV": 15.61, "interband_onset_eV": null, "reflectance_percent": {"450 nm": 43, "550 nm": 46, "633 nm": 52, "650 nm": 54}, "permittivity_at_633_nm": {"ε1": -2.2, "ε2": 15}, "interband_ε2": {"0.5 eV": 58, "0.75 eV": 45, "1 eV": 38, "1.25 eV": 29, "1.5 eV": 21, "2 eV": 14, "3 eV": 10, "5 eV": 9.8}, "plasmonic_quality_−ε1/ε2_at_633_nm": 0.15, "colour_CIELAB": {"L*": 74, "a*": 2, "b*": 4, "C*": 4}, "sunlight_absorbed_by_an_opaque_piece_percent": 45, "daylight_through_a_10_nm_film_percent": 33, "width_of_hyperbolic_range_eV": 0.0, "absorption_of_a_small_sphere_in_water_um2_per_um3": {"400 to 700 nm": 19, "700 to 1350 nm": 5.7}, "mean_interband_ε2_from_800_to_2500_nm": 37}, "structure": {"cell": {"a": 10.06, "b": 4.127, "c": 9.78, "beta": 117.23}, "sites": [["Zr", "4i", 0.0019, 0, 0.177], ["Zr", "4i", 0.1814, 0, 0.598], ["Cu", "4i", 0.2788, 0, 0.1565], ["Al", "4i", 0.3501, 0, 0.9389], ["Al", "4i", 0.4778, 0, 0.6202]], "relaxed_in": "r²SCAN", "starting_structure": "a calculated one from the Alexandria database"}, "ground_state": {"method": "r²SCAN", "program": "dft", "energy_above_hull_meV_per_atom": 48, "magnetic_order": "none"}, "notes_on_the_results": {"notes": ["The free electrons' plasma energy is 3.05 eV (3.4 at 17° from c, 2.9 at 44° from a and 2.8 along b). The plasmon is given for light polarised in the direction in which the crystal conducts best. That polarisation's ε₁ first rises through zero at 2.03 eV, but with an ε₂ of 13 that is too damped to count as a plasmon. The lowest zero that is sharp, or has little loss, is the plasmon at 15.61 eV.", "Up to 8 eV, the mean ε₂ of the transitions between bands has a local peak of 12 at 6.0 eV. For light polarised in the direction in which the crystal conducts best, the ε₂ of the transitions between bands is already over 1 at 0.3 eV, the lowest energy that is looked at, so no onset is given. A clear window, in which it stays under 1 just above the plasmon, is looked for only where the plasmon lies under 5 eV.", "At 633 nm, depending on the polarisation, the reflectance runs from 47 to 57%, a contrast of 9 points by the unrounded values.", "The absorption of a small sphere of it in water has no strong, clear peak between 0.5 and 5 eV, but rises to 40 μm² per μm³ by 5 eV. The sphere's plasmon needs ε₁ near −3.5 and a small ε₂.", "From 0.46 eV to 1.83 eV, ε₁ is negative for one polarisation and positive for another, and that is the widest of several such stretches. But to count as hyperbolic it has to be larger in size than ε₂ in both, and no such range is 0.05 eV wide. Within that stretch it comes nearest at 0.84 eV, where ε is −23 + 58i at 9° from c and 16 + 42i nearly perpendicular to the bc plane."]}, "run_times": {"this_property": ["r²SCAN single point with independent-particle optics (10 atoms, 450 k-points, 124 bands, k·p interpolation between the k-points): 51 s on 16 vCPUs (AMD EPYC)."]}}